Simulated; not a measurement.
{"formula": "RuPS", "space_group": "P2_1", "property": "Bader charges", "method": {"name": "r²SCAN, with Bader's analysis of the density", "program": "our DFT code", "known_error": "In our tests on over 100 crystals, our DFT code's and VASP's mean charges of an element differed by 0.01 e in the median, and by about 0.3 e at most, in perchlorates, where our DFT code's match a calculation with all the electrons."}, "notes": ["Sites are numbered by element in the order of the structure's list, and are given only where an element's atoms differ by 0.05 e or more.", "A Bader charge is not an oxidation state: in a salt it's usually smaller, and in an alloy it also counts how the atoms share the space.", "Our own script averages the atoms' charges, and gives any maximum of the density on a bond between two like atoms of a non-metal or metalloid to those atoms.", "The remaining notes are on the crystal's structure and ground state.", "The gap in r²SCAN is typically 20 to 30% too narrow, by our tests."], "structure": {"cell": {"a": 5.777, "b": 5.774, "c": 5.849, "beta": 111.7}, "sites": [["Ru", "2a", 0.2252, 0, 0.458], ["Ru", "2a", 0.2243, 0.4962, 0.9607], ["P", "2a", 0.1615, 0.1296, 0.0676], ["P", "2a", 0.3427, 0.6228, 0.3833], ["S", "2a", 0.1641, 0.3815, 0.5631], ["S", "2a", 0.3411, 0.8891, 0.8862]], "relaxed_in": "r²SCAN", "starting_structure": "a calculated one from the Alexandria database"}, "values": {"mean_charges_e": {"Ru": 0.43, "P": 0.12, "S": -0.55}, "charges_of_unlike_sites_e": {"P1": 0.17, "P2": 0.07}, "mean_basin_volumes_Å3": {"Ru": 14.0, "P": 14.8, "S": 16.5}}, "ground_state": {"method": "r²SCAN", "program": "our DFT code", "energy_above_hull_meV_per_atom": 47, "magnetic_order": "none"}, "notes_on_the_results": {"notes": ["The remaining notes are on the crystal's structure and ground state.", "The crystal lies 47 meV per atom above another structure of this formula, one from our own calculations in space group P2_1/c."]}, "run_times": {"this_property": ["Our DFT code, r²SCAN single point with Bader charges (12 atoms, 240 k-points): 45 s on 4 vCPUs (AMD EPYC)."]}}